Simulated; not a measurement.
{"formula": "Zr3NiIr2InGa2", "space_group": "Amm2", "property": "optical response and colour of a metal", "method": {"name": "r²SCAN", "program": "dft", "known_error": "In our tests on 21 metals, its reflectance near 633 nm missed the measured one by 4 percentage points in the median, but by 19 to 28 in copper, TiN and AuAl₂, and in an earlier test by 38 in VN."}, "notes": ["The spectrum is that of independent particles, without local fields or spin–orbit coupling. The free electrons' damping isn't calculated, but taken as 0.1 eV. The transitions between bands are smeared by 0.1 eV, and their lifetimes, which would smooth peaks and dips, are left out.", "A reflectance is a flat surface's at normal incidence, and the colour is that of its mirror reflection in daylight. They and ε are means over polarisations. The film is free-standing and has that mean ε, and the sunlight is AM1.5G. The sphere is far smaller than the wavelength, and a value for a range is a mean over photon energy.", "The lowest plasmon is taken as the first energy at which ε₁ rises through zero with an ε₂ under 2, or under 5 if that zero is sharp. The strongest peak of energy loss can lie far higher. Over 8 eV ε₁ often grazes zero, so the plasmon can be many eV wide, and another zero could have counted. Its energy hasn't been tested against measurement."], "values": {"unscreened_plasma_energy_of_free_electrons_eV": 2.67, "least_unscreened_plasma_energy_over_polarisations_eV": 1.14, "polarisation_of_plasmon_and_onset": "along a", "lowest_plasmon_eV": 15.59, "interband_onset_eV": null, "reflectance_percent": {"450 nm": 52, "550 nm": 50, "633 nm": 54, "650 nm": 54}, "permittivity_at_633_nm": {"ε1": 6.5, "ε2": 25}, "interband_ε2": {"0.5 eV": 38, "0.75 eV": 22, "1 eV": 19, "1.25 eV": 35, "1.5 eV": 30, "2 eV": 24, "3 eV": 18, "5 eV": 13}, "colour_CIELAB": {"L*": 77, "a*": 1, "b*": -1, "C*": 2}, "sunlight_absorbed_by_an_opaque_piece_percent": 45, "daylight_through_a_10_nm_film_percent": 20, "width_of_hyperbolic_range_eV": 0.13, "absorption_of_a_small_sphere_in_water_um2_per_um3": {"400 to 700 nm": 11, "700 to 1350 nm": 3.7}, "mean_interband_ε2_from_800_to_2500_nm": 27}, "structure": {"cell": {"a": 3.327, "b": 12.707, "c": 7.344}, "sites": [["Zr", "2a", 0, 0, 0], ["Zr", "4d", 0, 0.2034, 0.415], ["Ni", "2a", 0, 0, 0.634], ["Ir", "4e", 0.5, 0.1684, 0.1069], ["In", "2b", 0.5, 0, 0.3583], ["Ga", "4e", 0.5, 0.1306, 0.7398]], "relaxed_in": "r²SCAN", "starting_structure": "a calculated one from the Open Quantum Materials Database"}, "ground_state": {"method": "r²SCAN", "program": "dft", "energy_above_hull_meV_per_atom": 0, "magnetic_order": "none"}, "notes_on_the_results": {"notes": ["The free electrons' plasma energy is 2.67 eV (4.3 along a, 1.1 along b and 1.3 along c). The plasmon is given for light polarised along a, where the crystal conducts best. That polarisation's ε₁ first rises through zero at 1.08 eV, but with an ε₂ of 19 that is too damped to count as a plasmon. The lowest zero that is sharp, or has little loss, is the plasmon at 15.59 eV.", "Up to 8 eV, the mean ε₂ of the transitions between bands has a local peak of 36 at 1.3 eV. For light polarised along a, the ε₂ of the transitions between bands is already over 1 at 0.3 eV, the lowest energy that is looked at, so no onset is given. A clear window, in which it stays under 1 just above the plasmon, is looked for only where the plasmon lies under 5 eV.", "At 633 nm, depending on the polarisation, it reflects 52% along a, 55% along b and 54% along c, a contrast of 3 points.", "The absorption of a small sphere of it in water has no strong, clear peak between 0.5 and 5 eV, but rises to 41 μm² per μm³ by 5 eV. The sphere's plasmon needs ε₁ near −3.5 and a small ε₂.", "From 0.57 eV to 0.70 eV the crystal is hyperbolic: ε₁ is negative for one polarisation and positive for another, and in both larger in size than ε₂. The loss matters least at 0.64 eV, where ε is −45 + 40i along a, 32 + 25i along b and 27 + 23i along c. Its lower end is set by the negative ε₁, and just beyond it ε is −62 + 62i along a. Its upper end is set by the negative ε₁, and just beyond it ε is −29 + 31i along a."]}, "run_times": {"this_property": ["r²SCAN single point with independent-particle optics (9 atoms, 396 k-points, 99-point k-mesh for the optics, 143 bands, k·p interpolation between the k-points): 2.0 min on 4 vCPUs (AMD EPYC)."]}}